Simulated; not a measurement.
{"formula": "SnV4O12", "space_group": "C2", "property": "electronic permittivity and Born charges", "method": {"name": "HSE06 perturbation theory, with the ions held, on the structure from r²SCAN", "program": "dft", "known_error": "In our tests of HSE06 on 19 crystals without moments, the electronic permittivity was typically 2% from the measured one, and at worst 35% too low."}, "notes": ["The indices and the reflectance, at normal incidence, hold well below the gap and above the vibrations, and the polarisability is by Clausius and Mossotti's relation. A single permittivity is a mean over directions, and the single index and the reflectance follow from the mean electronic permittivity. The principal indices are listed lowest first, and the birefringence is their spread.", "Tensors have x along a and y in the plane of a and b, and a Born tensor is that of the atom at its site's listed position, with a row for each direction of the field. An element's sites are numbered in the structure's order.", "The structure's stability wasn't tested in HSE06.", "The values leave out spin–orbit coupling.", "The remaining notes are on the crystal's structure and ground state.", "In our tests on thirteen oxides of pentavalent V, the gap in r²SCAN was from 13% narrower than the measured one to 30% wider, and more often wider."], "structure": {"cell": {"a": 10.219, "b": 8.897, "c": 5.867, "beta": 110}, "sites": [["Sn", "2a", 0, -0.0071, 0], ["V", "4c", 0.1966, 0.3287, 0.9781], ["V", "4c", 0.209, 0.5084, 0.4951], ["O", "4c", 0.1163, -0.0001, 0.3557], ["O", "4c", 0.1297, 0.8295, 0.9466], ["O", "4c", 0.1349, 0.4262, 0.7041], ["O", "4c", 0.1332, 0.1519, 0.9425], ["O", "4c", 0.1496, 0.4215, 0.198], ["O", "4c", 0.1667, 0.6805, 0.4633]], "relaxed_in": "r²SCAN", "starting_structure": "a calculated one from the Materials Project"}, "values": {"electronic_permittivity": 3.56, "refractive_index": 1.89, "principal_refractive_indices": [1.808, 1.856, 1.992], "birefringence": 0.184, "reflectance_below_the_gap": 0.094, "electronic_polarisability_Å3_per_formula_unit": 27.5, "electronic_permittivity_tensor": [[3.33, 0, -0.2], [0, 3.44, 0], [-0.2, 0, 3.91]], "born_charges_e": [{"site": "Sn", "mean": 5.44, "tensor": [[6.39, 0, 1.0], [0, 5.41, 0], [0.67, 0, 4.53]]}, {"site": "V1", "mean": 4.59, "tensor": [[4.03, 0.89, -0.87], [0.54, 4.34, 0.02], [-1.17, 0.1, 5.4]]}, {"site": "V2", "mean": 4.28, "tensor": [[3.34, -0.18, -0.68], [0.55, 3.64, 0.17], [-0.16, -0.12, 5.85]]}, {"site": "O1", "mean": -1.81, "tensor": [[-2.25, -0.02, -1.12], [0.36, -0.89, 0.48], [-1.32, -0.12, -2.28]]}, {"site": "O2", "mean": -1.79, "tensor": [[-3.38, 0.68, -0.38], [0.82, -1.12, 0.01], [-0.09, -0.04, -0.86]]}, {"site": "O3", "mean": -2.28, "tensor": [[-1.37, -0.82, 1.3], [-0.65, -1.44, 1.52], [1.1, 2.01, -4.03]]}, {"site": "O4", "mean": -2.13, "tensor": [[-1.75, -1.63, -0.07], [-1.36, -3.72, -0.06], [-0.03, -0.14, -0.91]]}, {"site": "O5", "mean": -2.47, "tensor": [[-1.25, 0.71, 1.3], [0.52, -1.44, -1.51], [1.35, -2.35, -4.73]]}, {"site": "O6", "mean": -1.11, "tensor": [[-0.56, 0.49, 0.03], [0.23, -2.08, 0.14], [-0.01, 0.46, -0.7]]}]}, "ground_state": {"method": "r²SCAN", "program": "dft", "energy_above_hull_meV_per_atom": 37, "magnetic_order": "none"}, "run_times": {"this_property": ["HSE06 single point (17 atoms, 12 k-points): 13 s on 16 vCPUs (AMD EPYC).", "HSE06 DFPT permittivity and Born charges with their ground state (17 atoms, 12 k-points): 4.3 min on 16 vCPUs (AMD EPYC).", "Together these used 73 vCPU-minutes."]}}